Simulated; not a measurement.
{"subject": "Diffusion of one Pt adatom at a B step (with a triangular microfacet) of Zr(0001)", "series": ["Adatoms at a B step (with a triangular microfacet) of Zr(0001), in which the adatom changes", "Pt adatoms at a B step (with a triangular microfacet) of metals' close-packed faces, in which the substrate's metal changes"], "substrate": "The cell has Zr₁₀₈ and one adatom, in 9.55 × 22.64 Å at 90°, and is 26.2 Å high. It was cut from the hcp crystal (a = 3.185 Å in PBEsol, and r²SCAN+rVV10's c/a of 1.589), with close-packed rows along x, and its lowest 54 atoms are held. The slab is the vicinal (1 0 -1 8) face, whose straight steps have no kinks and lie only four or five rows apart. The clean slab was relaxed in each semilocal method, also from one random shake, which found nothing lower by over 0.02 eV. No other reconstruction was tried, whatever the real face does.", "method": {"PBEsol": "Plane-wave PAW in the DFT code, with a cutoff of 420 eV (the middle of a smooth one), 3 × 2 k-points shifted off Γ, Gaussian smearing of 0.15 eV extrapolated to zero, and a dipole correction. Sites and saddles were run without spin, unless a test of each found a lower magnetic state. Each site and saddle is converged to 0.03 eV/Å on DFT's own forces, and each saddle's DFT curvature along its path is negative or nearly zero, unless a doubt says otherwise. Forces had an SCF tolerance of 1e-6 eV an atom, which is looser than the default. Each energy had the default, and the program's search for lower electronic states. In a magnetic slab that search keeps the order of the slab's moments.", "r²SCAN+rVV10": "Converged in the same way at its own lattice constant (+1.5%), with a cutoff of 570 eV. Its points began at PBEsol's, and it had no search of its own for other sites or paths.", "RPBE": "Converged in the same way at its own lattice constant (+2.4%), with a cutoff of 420 eV. Its points began at PBEsol's, and it had no search of its own for other sites or paths.", "search": "The learned potential PET-MAD-S v1.6.0 and then PET-OMAD-S v1.0.0, corrected to this case's 50 PBEsol points, proposed the structures. From 22 unlike places it found 6 sites and traced 6 paths between sites, and 2 exchanges with one surface atom, of which DFT followed the lowest if it came within about 0.6 eV of the hops. Every energy here is DFT's, but which sites a saddle joins, and the stability of each point in other directions, rest on that corrected potential.", "left_out": "The energies have no zero-point or thermal part, and no spin–orbit coupling. The cell is neutral, and the surface has no defects but those named."}, "known_errors": ["Against 5 measured barriers along steps, r²SCAN+rVV10's median error is 35% (0.27 eV), and against 10 measured Ehrlich–Schwoebel barriers it is 0.15 eV (120% of their mean size), with 0.68 eV the worst. PBEsol's are 39% and 136%, and RPBE's 30% and 98%. Always guessing the median measured value would err by 18% and 0.05 eV (44%), so both miss our marks. It was noticed afterwards that one measured descent probably counts from a trap at the step's brink. Counted so, r²SCAN+rVV10's median error falls to 0.10 eV (85%), which still misses. Real steps have kinks, at which descent can be easier. On flat faces, mostly of metals, r²SCAN+rVV10's barriers have a median error of 26% against 87 measurements, which misses our mark of 20%.", "Against 26 measured adsorption energies of metal atoms, nearly all on metals, r²SCAN+rVV10's median error is 26% (0.53 eV; always guessing the measured median gives 15%), and it binds too strongly in 21. That misses our mark of 10%.", "A harder search from other starts, begun on another potential, was made for 7 random cases of this sort (1 slower one had not ended, and may do worse). It changed none of 27 barriers by over 0.03 eV, and 1 more had a value in only one of the searches. Rearranged structures are only met by chance, and it met one over 0.1 eV below the usual search's lowest in none of those cases.", "In 4 random cases at steps, one more layer with a finer k-mesh and more vacuum changed barriers by a mean of 0.02 eV (4% of their mean size) and at most 0.05 eV, and adsorption energies by a mean of 0.01 eV (1% or less of their mean size) and at most 0.01 eV. It changed one case's Ehrlich–Schwoebel barriers by more, from +0.09 to -0.06 eV by a hop, and from -0.07 to -0.16 by exchange. Wider terraces weren't tried. "], "meanings": "An adsorption energy is from the clean slab and the free atom, and is negative where the atom binds. The terrace's hop runs along the step, between the first and second rows behind the edge's own. A barrier for descending counts from the lowest site at the brink, or from the terrace's if the brink has none. An Ehrlich–Schwoebel barrier is the descent's saddle less that of the terrace's hop. In an exchange the adatom takes the place of an atom of the edge, and pushes it out to the step's foot. Exchange on the terrace and along the foot isn't covered, though on some (100) faces it is the terrace's easier move.", "doubts": ["Some of these results are doubtful; see the notes after them."], "energies_eV": {"barrier for hopping on the terrace": {"PBEsol": 0.283, "r²SCAN+rVV10": 0.278, "RPBE": 0.264}, "barrier for hopping along the step's foot": {"PBEsol": 0.126, "r²SCAN+rVV10": 0.168, "RPBE": 0.128}, "barrier for descending by a hop": {"PBEsol": 1.493, "r²SCAN+rVV10": 1.491, "RPBE": 1.289}, "Ehrlich–Schwoebel barrier, by a hop": {"PBEsol": 1.241, "r²SCAN+rVV10": 1.144, "RPBE": 1.027}, "barrier for descending by exchange": {"PBEsol": 0.341, "r²SCAN+rVV10": 0.455, "RPBE": 0.507}, "Ehrlich–Schwoebel barrier, by exchange": {"PBEsol": 0.088, "r²SCAN+rVV10": 0.109, "RPBE": 0.245}, "energy at the step's foot, from the terrace": {"PBEsol": -0.358, "r²SCAN+rVV10": -0.466, "RPBE": -0.189}, "adsorption energy at the step's foot": {"PBEsol": -8.178, "r²SCAN+rVV10": -8.019, "RPBE": -6.89}}, "agreement_between_methods": ["The barrier for hopping along the step's foot spans 0.042 eV among these 3 methods, or 30% of their mean size.", "The adsorption energy at the step's foot spans 1.288 eV among these 3 methods, or 17% of their mean size.", "Of descent by a hop and descent by exchange, descent by exchange is lower in PBEsol, r²SCAN+rVV10 and RPBE.", "They agree on the sign of each energy that more than one of them gives."], "rates_per_second": {"about": "At 25, 100, 250 and 400 °C, for crossing one copy of that saddle from the site that its barrier counts from, by transition-state theory with no tunnelling or recrossing. Every method takes PBEsol's prefactors, which treat the adatom alone, on a held slab, as a quantum harmonic oscillator. The prefactors haven't been checked against measurements, and an error of 0.1 eV in a barrier changes a rate 49-fold at 25 °C and 5.6-fold at 400 °C.", "hopping on the terrace": {"prefactor": "2.4e12, 2.4e12, 2.4e12, 2.4e12 (from vibrations of 2.1, 2.3 and 4.1 THz at the site, and 2.1 and 3.9 THz across the saddle)", "PBEsol": "3.9e7, 3.6e8, 4.5e9, 1.8e10", "r²SCAN+rVV10": "4.8e7, 4.2e8, 5.0e9, 2.0e10", "RPBE": "8.2e7, 6.5e8, 6.8e9, 2.5e10", "fastest_over_slowest": "2.1, 1.8, 1.5, 1.4"}, "hopping along the step's foot": {"prefactor": "1.3e12, 1.3e12, 1.3e12, 1.3e12 (from vibrations of 2.1, 2.4 and 3.1 THz at the site, and 3.4 and 3.5 THz across the saddle)", "note": "The barrier is under 3 kT from 250 °C in PBEsol and RPBE, and from 400 °C in r²SCAN+rVV10. The motion is then no longer by separate hops, and the rate is only a scale.", "PBEsol": "9.4e9, 2.5e10, 7.8e10, 1.5e11", "r²SCAN+rVV10": "1.8e9, 6.8e9, 3.1e10, 7.0e10", "RPBE": "8.7e9, 2.4e10, 7.4e10, 1.4e11", "fastest_over_slowest": "5.1, 3.7, 2.5, 2.1"}, "descending by a hop": {"prefactor": "2.2e12, 2.2e12, 2.2e12, 2.1e12 (from vibrations of 2.1, 2.3 and 4.1 THz at the site, and 2.4 and 3.9 THz across the saddle)", "PBEsol": "1.3e-13, 1.5e-8, 8.9e-3, 1.4e1", "r²SCAN+rVV10": "1.4e-13, 1.6e-8, 9.3e-3, 1.5e1", "RPBE": "3.5e-10, 8.4e-6, 8.2e-1, 4.8e2", "fastest_over_slowest": "2.8e3, 5.7e2, 92, 34"}, "descending by exchange": {"prefactor": "2.4e12, 2.4e12, 2.4e12, 2.4e12 (assumed to be that for hopping on the terrace, so these rates may be tenfold off or more)", "PBEsol": "4.1e6, 5.9e7, 1.2e9, 6.7e9", "r²SCAN+rVV10": "4.9e4, 1.7e6, 9.8e7, 9.3e8", "RPBE": "6.4e3, 3.4e5, 3.1e7, 3.8e8", "fastest_over_slowest": "6.4e2, 1.7e2, 40, 17"}}, "sites_and_saddles_in_PBEsol": {"terrace site": {"nearest_neighbours_A": "1 Zr at 2.58, 2 Zr at 2.60", "distance_beyond_the_edge's_row_A": -3.69, "height_over_the_edge's_row_A": 1.93, "most_displaced_atom_of_the_slab": "Zr, by 0.06 Å", "adatom's_Hirshfeld_moment_muB": 0.0, "change_in_the_work_function_eV": 0.01, "atoms_around_the_adatom_A": "Pt 0.00 0.00 0.00; Zr -0.01 -1.42 -2.16; Zr 1.59 1.38 -1.53; Zr -1.60 1.38 -1.52; Zr 3.16 -1.42 -2.11; Zr -3.19 -1.42 -2.11; Zr -0.01 4.05 -1.07"}, "saddle on the terrace": {"energy_over_the_terrace_site_eV": 0.283, "nearest_neighbours_A": "1 Zr at 2.59, 1 Zr at 2.61, 1 Zr at 2.62", "distance_beyond_the_edge's_row_A": -4.43, "height_over_the_edge's_row_A": 1.96, "most_displaced_atom_of_the_slab": "Zr, by 0.07 Å", "adatom's_Hirshfeld_moment_muB": 0.0, "change_in_the_work_function_eV": 0.02, "adatom's_rough_share_of_the_motion_along_the_path": 0.51, "atoms_around_the_adatom_A": "Pt 0.00 0.00 0.00; Zr 0.03 2.19 -1.38; Zr -1.57 -0.68 -1.98; Zr 1.61 -0.67 -1.96; Zr -3.17 2.12 -1.36; Zr 3.23 2.12 -1.36"}, "site at the brink": {"energy_over_the_terrace_site_eV": 0.031, "nearest_neighbours_A": "3 Zr at 2.59", "distance_beyond_the_edge's_row_A": -0.84, "height_over_the_edge's_row_A": 1.82, "most_displaced_atom_of_the_slab": "Zr, by 0.10 Å", "adatom's_Hirshfeld_moment_muB": 0.0, "change_in_the_work_function_eV": 0.08, "atoms_around_the_adatom_A": "Pt 0.00 0.00 0.00; Zr 1.60 1.28 -1.58; Zr -1.60 1.28 -1.58; Zr 0.00 -1.49 -2.12; Zr 3.19 -1.41 -2.02; Zr -3.19 -1.41 -2.02"}, "saddle of the descent by a hop": {"energy_over_the_terrace_site_eV": 1.524, "nearest_neighbours_A": "2 Zr at 2.51", "distance_beyond_the_edge's_row_A": 1.26, "height_over_the_edge's_row_A": 1.51, "most_displaced_atom_of_the_slab": "Zr, by 0.13 Å", "adatom's_Hirshfeld_moment_muB": 0.0, "change_in_the_work_function_eV": 0.17, "adatom's_rough_share_of_the_motion_along_the_path": 0.91, "atoms_around_the_adatom_A": "Pt 0.00 0.00 0.00; Zr -1.60 -0.80 -1.76; Zr 1.61 -0.80 -1.76; Zr 0.00 0.34 -4.03; Zr 0.00 -3.60 -2.23; Zr -1.58 2.92 -3.14; Zr 1.58 2.92 -3.14"}, "saddle of the descent by exchange": {"energy_over_the_terrace_site_eV": 0.371, "nearest_neighbours_A": "1 Zr at 2.58, 1 Zr at 2.63, 1 Zr at 2.72, 1 Zr at 2.75", "distance_beyond_the_edge's_row_A": -1.11, "height_over_the_edge's_row_A": 1.25, "most_displaced_atom_of_the_slab": "Zr, by 0.99 Å, with its neighbours 1 Pt at 2.58, 1 Zr at 2.86, 1 Zr at 2.92, 1 Zr at 3.11, 1 Zr at 3.13, 1 Zr at 3.31 Å", "adatom's_Hirshfeld_moment_muB": 0.0, "change_in_the_work_function_eV": 0.1, "adatom's_rough_share_of_the_motion_along_the_path": 0.32, "atoms_around_the_adatom_A": "Pt 0.00 0.00 0.00; Zr -0.68 2.32 -0.89; Zr 1.31 -1.68 -1.54; Zr 2.22 1.19 -1.03; Zr -2.03 -1.28 -1.33; Zr -0.35 0.12 -3.34; Zr -3.67 1.41 -1.01"}, "site at the step's foot": {"energy_over_the_terrace_site_eV": -0.358, "nearest_neighbours_A": "1 Zr at 2.62, 1 Zr at 2.74, 1 Zr at 2.75, 2 Zr at 2.79", "distance_beyond_the_edge's_row_A": 2.17, "height_over_the_edge's_row_A": -0.38, "most_displaced_atom_of_the_slab": "Zr, by 0.16 Å", "adatom's_Hirshfeld_moment_muB": 0.0, "change_in_the_work_function_eV": 0.1, "atoms_around_the_adatom_A": "Pt 0.00 0.00 0.00; Zr -0.03 -0.99 -2.42; Zr 1.56 -2.25 -0.05; Zr -1.60 -2.23 -0.06; Zr 1.56 1.73 -1.53; Zr -1.60 1.71 -1.52; Zr 3.19 -0.97 -2.25; Zr -3.25 -0.96 -2.27"}, "saddle along the step's foot": {"energy_over_the_terrace_site_eV": -0.232, "nearest_neighbours_A": "1 Zr at 2.58, 1 Zr at 2.59, 1 Zr at 2.69, 1 Zr at 2.70", "distance_beyond_the_edge's_row_A": 2.13, "height_over_the_edge's_row_A": -0.56, "most_displaced_atom_of_the_slab": "Zr, by 0.41 Å", "adatom's_Hirshfeld_moment_muB": 0.0, "change_in_the_work_function_eV": 0.05, "adatom's_rough_share_of_the_motion_along_the_path": 0.65, "atoms_around_the_adatom_A": "Pt 0.00 0.00 0.00; Zr 0.01 2.01 -1.62; Zr 0.01 -2.58 0.24; Zr -1.58 -0.91 -1.98; Zr 1.59 -0.91 -1.98; Zr -3.14 1.69 -1.28; Zr 3.15 1.69 -1.28; Zr -3.18 -2.27 0.10; Zr 3.20 -2.28 0.10"}}, "clean_surface": {"work_function_eV": {"PBEsol": 3.9, "r²SCAN+rVV10": 3.82, "RPBE": 3.65}, "largest_Hirshfeld_moment_of_an_atom_muB": {"PBEsol": 0.0, "r²SCAN+rVV10": 0.97, "RPBE": 0.48}}, "free_atom": {"moment_muB": {"PBEsol": 2.0, "r²SCAN+rVV10": 2.0, "RPBE": 2.0}, "has_fractional_occupations_in": ["PBEsol"]}, "notes_on_the_results": {"doubts": ["For the terrace site, saddle on the terrace, site at the brink, saddle of the descent by a hop, saddle of the descent by exchange, site at the step's foot, saddle along the step's foot and clean slab, the program warned in RPBE that it couldn't confirm the electronic state as the lowest.", "The clean slab is magnetic in r²SCAN+rVV10 (up to 0.97 μB on an atom) and RPBE (up to 0.48 μB on an atom), but not in PBEsol. That magnetism may be an error of the functional, which its values then carry."]}, "run_times": ["r²SCAN+rVV10 relaxation of a bulk metal in the DFT code (2 atoms): 15 s on 8 vCPUs (AMD EPYC).", "r²SCAN+rVV10 relaxation of a clean slab (108 atoms): 308 s on one H100.", "PBEsol relaxation of a bulk metal in the DFT code (2 atoms): 10 s on 8 vCPUs (AMD EPYC).", "PBEsol relaxation of a clean slab, 2 runs (108 atoms): 24 to 37 s each on one H100.", "search for sites and paths on the learned potential PET-MAD-S v1.6.0 (109 atoms): 1,108 s on 8 vCPUs (AMD EPYC).", "PBEsol single points that steer the search in the DFT code, 13 runs (109 atoms): 16 to 34 s each on one H100.", "search for sites and paths on the learned potential PET-OMAD-S v1.0.0, corrected to the DFT points so far (109 atoms): 388 s on 16 vCPUs (AMD EPYC).", "search for sites and paths on the learned potential PET-OMAD-S v1.0.0, corrected to the DFT points so far, 2 runs (109 atoms): 206 to 366 s each on 8 vCPUs (AMD EPYC, Intel Xeon).", "PBEsol points that settle a minimum, and its search for lower states, in the DFT code, 3 runs (109 atoms): 47 to 56 s each on one H100.", "PBEsol points that settle a saddle, and its search for lower states, in the DFT code, 4 runs (109 atoms): 52 to 60 s each on one H100.", "PBEsol single point of a clean slab, with the search for lower states, in the DFT code (108 atoms): 32 s on one H100.", "PBEsol states of a free atom in the DFT code (1 atoms): 16 s on 8 vCPUs (AMD EPYC).", "PBEsol single points for the adatom's vibrations in the DFT code, 6 runs (109 atoms): 26 to 34 s each on one H100.", "r²SCAN+rVV10 single point of a clean slab, with the search for lower states, in the DFT code (108 atoms): 100 s on one H100.", "r²SCAN+rVV10 states of a free atom in the DFT code (1 atoms): 323 s on 8 vCPUs (AMD EPYC).", "r²SCAN+rVV10 points that settle a minimum, and its search for lower states, in the DFT code, 3 runs (109 atoms): 149 to 159 s each on one H100.", "r²SCAN+rVV10 points that settle a saddle, and its search for lower states, in the DFT code, 4 runs (109 atoms): 184 to 278 s each on one H100.", "RPBE relaxation of a bulk metal in the DFT code (2 atoms): 9 s on 8 vCPUs (AMD EPYC).", "RPBE relaxation of a clean slab, 2 runs (108 atoms): 90 to 130 s each on one H100.", "RPBE single point of a clean slab, with the search for lower states, in the DFT code (108 atoms): 110 s on one H100.", "RPBE states of a free atom in the DFT code (1 atoms): 24 s on 8 vCPUs (AMD EPYC).", "RPBE points that settle a minimum, and its search for lower states, in the DFT code, 3 runs (109 atoms): 107 to 118 s each on one H100.", "RPBE points that settle a saddle, and its search for lower states, in the DFT code, 4 runs (109 atoms): 128 to 195 s each on one H100."]}